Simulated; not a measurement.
{"formula": "Y2Si2O7", "space_group": "P2_1/m", "property": "Seebeck coefficient against doping and temperature", "of": {"carriers": "electrons"}, "method": {"name": "Boltzmann equation at a constant relaxation time, on r²SCAN's bands with spin–orbit coupling", "program": "The DFT code and BoltzTraP2 26.3.1", "known_error": "In our only tests with gaps over 1 eV in r²SCAN, on three oxides and TiCoSb, whose gaps reach 2.2 eV, it fell short of all 14 measured coefficients, typically by a third. Our checks add no k-points between the lines that a note describes, so a value can occasionally be off by several times what they show, above all where many bands cross near an edge, as in a supercell."}, "notes": ["Each mass is that of one parabolic band with as many electrons and the same conductivity or Seebeck coefficient.", "The values without an axis are for grains of all orientations side by side. In so low a symmetry the axes are the conductivity's principal ones, which are found anew at each doping and temperature.", "While one sign of carrier conducts, the coefficient depends on how the relaxation time changes with energy, and not on its length. The second set of values has scattering in proportion to the density of states, which in doped crystals missed measurements by more, nearly always falling short, and sometimes had the wrong sign.", "The highest power factor is sought among the dopings of 10¹⁷ to 10²¹ per cm³ that give the coefficient the carriers' own sign, and leave the Fermi level within 0.5 eV of the gap.", "Doping only moves the Fermi level in the static crystal's bands, which is crude at 10²¹ per cm³. Phonon drag and polarons are left out, and whether the crystal can be so doped or so heated isn't calculated.", "The remaining notes are on the crystal's structure and ground state.", "A real form can lie above another if it is made at high pressure or temperature. DFT can also misrank two forms, as r²SCAN puts rutile above anatase, and hcp Co above bcc.", "The gap in r²SCAN is typically 20 to 30% too narrow, by our tests."], "caution": "The crystal's structure or ground state is in some doubt; see the notes after the results.", "structure": {"cell": {"a": 5.039, "b": 8.074, "c": 7.342, "beta": 108.82}, "sites": [["Y", "4f", 0.2296, 0.0079, 0.2521], ["Si", "2e", 0.1532, 0.25, 0.5732], ["Si", "2e", 0.7131, 0.25, 0.1326], ["O", "2e", 0.4279, 0.25, 0.1856], ["O", "2e", 0.9288, 0.25, 0.6872], ["O", "2e", 0.9897, 0.25, 0.3354], ["O", "4f", 0.2173, 0.5847, 0.9663], ["O", "4f", 0.3305, 0.0805, 0.5934]], "relaxed_in": "r²SCAN", "starting_structure": "a calculated one from the Materials Project"}, "values": {"net_doping_per_cm3": [1e+18, 1e+19, 1e+20, 1e+21], "seebeck_coefficient_microvolt_per_K": {"300 K": [-402, -212, -68, -23], "600 K": [-492, -297, -123, -47], "900 K": [-551, -355, -173, -73]}, "seebeck_coefficient_with_scattering_by_density_of_states_microvolt_per_K": {"300 K": [-356, -169, -40, 84], "600 K": [-442, -247, -77, 68], "900 K": [-492, -296, -112, 42]}, "seebeck_coefficient_by_axis_microvolt_per_K": {"best conducting": {"300 K": [-403, -213, -69, -33], "600 K": [-495, -300, -128, -61], "900 K": [-558, -361, -181, -86]}, "second": {"300 K": [-403, -212, -69, -31], "600 K": [-495, -300, -127, -54], "900 K": [-557, -360, -180, -77]}, "third": {"300 K": [-401, -210, -64, 38], "600 K": [-486, -290, -112, 6], "900 K": [-536, -339, -152, -30]}}, "conductivity_over_relaxation_time_1e18_per_ohm_m_s": {"300 K": [0.056, 0.55, 5.1, 22], "600 K": [0.052, 0.52, 4.8, 21], "900 K": [0.046, 0.45, 4.1, 19]}, "conductivity_over_relaxation_time_by_axis_1e18_per_ohm_m_s": {"best conducting": {"300 K": [0.059, 0.58, 5.5, 29], "600 K": [0.056, 0.56, 5.2, 27], "900 K": [0.05, 0.49, 4.5, 24]}, "second": {"300 K": [0.057, 0.56, 5.3, 29], "600 K": [0.054, 0.54, 5.1, 26], "900 K": [0.048, 0.48, 4.4, 22]}, "third": {"300 K": [0.051, 0.51, 4.6, 8.7], "600 K": [0.047, 0.47, 4.2, 10], "900 K": [0.039, 0.39, 3.3, 10]}}, "fermi_level_above_the_conduction_band_bottom_eV": {"300 K": [-0.05, 0.01, 0.15, 0.47], "600 K": [-0.17, -0.04, 0.13, 0.43], "900 K": [-0.31, -0.12, 0.09, 0.39]}, "conductivity_mass_in_electron_masses": {"300 K": [0.51, 0.51, 0.55, 1.3], "600 K": [0.54, 0.54, 0.58, 1.3], "900 K": [0.62, 0.62, 0.69, 1.5]}, "seebeck_mass_in_electron_masses": {"300 K": [0.49, 0.49, 0.5, 0.76], "600 K": [0.5, 0.5, 0.5, 0.8], "900 K": [0.52, 0.52, 0.54, 0.83]}, "highest_power_factor_over_relaxation_time_1e10_W_per_m_K2_s": {"300 K": 2.9, "600 K": 7.4, "900 K": 12}, "doping_at_that_power_factor_per_cm3": {"300 K": 3e+19, "600 K": 7e+19, "900 K": 1e+20}, "seebeck_coefficient_at_that_power_factor_microvolt_per_K": {"300 K": -134, "600 K": -143, "900 K": -150}, "gap_of_these_bands_eV": 6.0}, "ground_state": {"method": "r²SCAN", "program": "dft", "energy_above_hull_meV_per_atom": 6, "magnetic_order": "none"}, "notes_on_the_results": {"notes": ["The bands have a gap of 6.00 eV, against a gap of 6.00 eV without spin–orbit coupling.", "Within 0.3 eV of their bottom, the conduction bands have minima at Γ (one valley).", "The sums count the calculated bands' states within 1.2 eV of the band edges, with BoltzTraP2's limit on the Fermi function's argument (fd._FD_XMAX) set to 60. For the second set, our script finds the mean squared velocity at each energy in bins of 0.005 meV, on up to eight randomly shifted k-meshes.", "BoltzTraP2 interpolated the bands from 618 k-points that symmetry leaves distinct, and misses further points near the edges by about 1 meV. The crystal's lattice planes lie up to 8.1 Å apart, so each k-point near a band edge was put on a line of 12 across the zone, at right angles to those planes. As a check, the sums were repeated with lines of half as many, and with a Fourier series that is smoother from one line to the next, each time with other random shifts. That changes the given tables of Seebeck coefficients and conductivities by 4% or less, with a coefficient's size taken as at least 86 μV/K and at most 500.", "The remaining notes are on the crystal's structure and ground state.", "The crystal lies 6 meV per atom above another structure of this formula, a measured one (COD 2013549) in space group C2/m."]}, "run_times": {"this_property": ["r²SCAN+SOC single point with band energies, 5 runs (22 atoms, 36 k-points): from 21 s (bands at 52 k-points) to 4.5 min (bands at 227 k-points) on 16 vCPUs, summing to 9.1 min.", "BoltzTraP2, band interpolation and Boltzmann transport, 3 runs (22 atoms, 21 bands): from 41 s (618 irreducible k-points) to 50 s (392 irreducible k-points) on 4 vCPUs (Intel Xeon), summing to 2.3 min.", "BoltzTraP2, band interpolation and search for valleys (22 atoms, 21 bands, 170 irreducible k-points): 3 s on 4 vCPUs (Intel Xeon).", "Together these used 2.6 vCPU-hours."]}}